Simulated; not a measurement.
{"material": "amorphous SiO₂/largely crystalline HfO₂ with an oxide layer of 50% Li and 50% Nb", "family": "dipole layers between amorphous silica and largely crystalline hafnia", "design": {"dopant": "Li", "codopant": "Nb", "share": 50}, "added_cations_1e14_per_cm2": {"Li": 3.63, "Nb": 3.63}, "method": "Learned potentials made this structure. NEP89 quenched the two films, and PET-MAD relaxed them, and then, with every mass set to 25 u, melted the middle of the stack at 5000 K, held it at 3200 K for 4.5 ps, cooled it to 1400 K in 9 ps and then to 100 K, and relaxed it. r²SCAN at 500 eV (PAW, Γ point, dipole correction) then relaxed it for up to 12 steps, towards 0.12 eV/Å. Atoms tagged 0 stayed where the potentials put them, and those tagged 2 moved as one body. The undoped stacks' and crystalline oxides' values were calculated beforehand in the DFT code, with the same PAW files. A threshold shift is the vacuum step of a blank, which is the same stack with a layer of HfO₂, less this stack's.", "check_against_measurements": "This method missed its check: for six elements, differences between mean shifts were 0.32 V off, where 0.25 was allowed and predicting no change gives 0.44. That supports a large change's direction, and not its size. The other quantities are unchecked. No measured shift was compared for Li. No measured shift was compared for Nb.", "limits": "There is no silicon channel, gate metal or fixed charge, and the layer was put at the interface by hand. The potentials have no explicit long-range electrostatics. PET-MAD's energies favour large dipoles more than r²SCAN's do, so it probably exaggerates differences between layers. The slab's free faces can set its gap. The melt's height is fixed by an assumed volume for each oxide, which the added thickness mostly repeats.", "note": "This is one small glass. Its step scatters from glass to glass by 0.6 to 1.2 V, depending on the layer, so only the mean of many is a prediction. A state's shares are as the DFT code divides it among the atoms, and another division would give other shares.", "zero_of_the_shifts": "The blank only adds HfO₂ to HfO₂, which should shift nothing, yet its vacuum step lies 0.26 ± 0.05 V from that of the stack with no layer, for an unknown cause. So the zero of these shifts is unsure by about that much, and those from the blank were mostly more negative than the measured ones.", "threshold_shift_of_all_cells_V": {"mean": -0.575, "standard_error": 0.079, "cells": 125, "mean_from_the_stack_with_no_layer": -0.315}, "r2SCAN": {"vacuum_step_hafnia_less_silica_eV": 0.516, "slab_gap_eV": 3.569, "highest_filled_state_shares": {"O": 0.95, "Si": 0.0, "Hf": 0.05, "Nb": 0.0, "Li": 0.0}, "lowest_empty_state_shares": {"O": 0.32, "Si": 0.0, "Hf": 0.08, "Nb": 0.6, "Li": 0.0}, "threshold_shift_V": -2.377, "largest_force_left_eV_per_angstrom": 0.101, "dopants": {"Li": {"effective_coordination_number": 3.0, "oxygen_bond_angstrom": 1.988, "share_of_its_oxygens_on_Si": 0.69, "share_of_its_oxygens_on_Hf": 0.31}, "Nb": {"effective_coordination_number": 4.83, "oxygen_bond_angstrom": 1.937, "share_of_its_oxygens_on_Si": 0.21, "share_of_its_oxygens_on_Hf": 0.68}}, "Si_O_Si_bridges": 43, "oxygens_on_one_Si": 10, "O_O_bonds": 0}, "structure_from_the_learned_potentials": {"cell_angstrom": [10.5, 10.5, 29.0], "elements": "O O O O Si O Si O O O O O Si O O Si Si Si O Si Si O O O Si O Si O O Si O O O Si O O O O O Si Si O O Si O O O O O Si Si O O O O O O Si Si O Si O O O Si Si O O Si O O Si O Hf Hf O O O O O O O O O O O O Hf O O Hf Hf O O O Hf Hf O O Hf O Hf Hf O Hf Hf Hf Hf O O Hf O Hf O O O O O O O O O O Hf O O O O Hf Hf Hf Hf O O O O Hf O Hf O O Hf O O O Nb O Li O O Li O Li Nb O O O O Nb O O O Nb Li", "tags": "01001111001000010100011011110001001000001110110010001011111100011010110121211222221112211222122211121112112111222212111121112122211212222221211111111111111111111111", "positions_angstrom": [[7.958, 3.794, 7.858], [6.291, 8.559, 10.166], [5.118, 6.359, 5.558], [9.864, 5.05, 6.307], [2.894, 9.718, 9.789], [0.816, 2.82, 9.996], [3.024, 4.592, 11.135], [6.471, 10.233, 12.686], [9.252, 0.925, 8.009], [0.346, 1.408, 5.876], [2.773, 6.148, 10.614], [6.62, 9.999, 7.872], [1.799, 3.466, 8.82], [5.679, 4.941, 7.646], [5.818, 0.955, 5.698], [1.87, 7.395, 11.212], [1.825, 1.175, 6.554], [6.862, 7.356, 11.089], [1.164, 7.209, 6.764], [4.845, 2.131, 6.249], [5.746, 4.946, 6.014], [6.312, 3.59, 9.922], [7.84, 2.026, 12.683], [1.703, 10.051, 6.559], [0.966, 1.323, 10.652], [6.438, 7.575, 12.599], [7.327, 3.302, 13.546], [7.08, 4.44, 12.366], [5.318, 7.782, 7.887], [0.31, 5.913, 7.338], [3.46, 8.271, 6.213], [4.535, 4.405, 11.759], [8.858, 8.914, 9.038], [5.643, 9.071, 8.82], [6.049, 6.049, 10.477], [2.117, 8.838, 8.638], [7.311, 4.863, 5.549], [4.976, 3.59, 5.497], [1.847, 2.175, 7.842], [2.095, 8.552, 7.039], [9.541, 7.55, 9.653], [1.042, 9.729, 13.886], [7.938, 0.489, 10.489], [9.296, 1.217, 6.379], [1.567, 7.053, 12.732], [3.14, 3.872, 9.629], [4.357, 10.012, 9.138], [9.771, 6.56, 8.364], [8.419, 7.052, 10.726], [6.4, 3.652, 8.33], [5.002, 7.804, 6.287], [8.697, 2.614, 5.803], [0.461, 7.609, 10.423], [8.28, 0.032, 5.83], [10.474, 0.197, 10.076], [9.148, 10.29, 12.755], [2.114, 4.058, 12.287], [9.035, 0.02, 9.372], [7.789, 0.483, 12.165], [2.828, 8.707, 11.045], [6.719, 10.214, 6.234], [3.318, 1.574, 5.976], [5.481, 2.404, 7.759], [0.698, 1.41, 12.253], [0.044, 0.33, 13.407], [8.514, 4.124, 6.361], [2.412, 0.685, 10.25], [6.064, 8.851, 5.61], [6.034, 4.571, 11.184], [8.431, 3.933, 14.547], [1.253, 4.799, 8.071], [0.239, 1.92, 15.998], [6.394, 2.396, 21.679], [9.081, 9.299, 19.206], [7.859, 2.394, 23.072], [6.774, 1.296, 16.102], [1.882, 8.037, 16.183], [1.141, 5.897, 21.682], [1.142, 9.401, 21.679], [1.144, 2.4, 21.689], [9.117, 9.41, 21.481], [3.905, 7.65, 23.438], [7.942, 9.457, 17.453], [10.07, 4.056, 19.85], [0.59, 3.546, 15.985], [6.711, 4.142, 23.501], [3.868, 9.411, 21.482], [1.208, 0.764, 18.321], [1.503, 0.941, 16.307], [3.904, 4.148, 23.449], [5.281, 7.645, 21.972], [7.864, 5.894, 23.071], [7.992, 0.537, 19.39], [1.466, 7.649, 23.491], [9.12, 2.398, 21.49], [5.275, 0.647, 21.971], [9.343, 4.952, 16.014], [4.593, 0.092, 14.631], [4.572, 1.186, 17.346], [0.025, 0.65, 21.974], [5.273, 0.617, 19.804], [6.76, 7.747, 17.311], [4.121, 9.364, 19.416], [6.717, 7.645, 23.497], [3.99, 6.066, 19.322], [6.555, 0.475, 17.911], [7.864, 9.398, 23.068], [4.168, 2.3, 19.074], [10.388, 0.886, 19.832], [2.818, 0.414, 19.349], [2.614, 5.897, 23.068], [6.391, 9.396, 21.682], [2.612, 2.398, 23.076], [9.151, 4.149, 23.445], [0.341, 9.377, 18.109], [1.46, 0.647, 23.5], [5.388, 9.19, 17.845], [2.477, 5.643, 17.985], [4.717, 3.738, 17.298], [5.426, 6.19, 17.903], [9.151, 0.646, 23.446], [2.741, 7.88, 19.175], [4.74, 4.179, 19.8], [9.145, 5.83, 19.359], [6.708, 0.647, 23.497], [9.926, 1.712, 17.438], [3.902, 0.65, 23.445], [1.463, 4.151, 23.503], [0.029, 7.65, 21.969], [8.908, 2.414, 19.206], [1.189, 7.451, 17.997], [0.028, 4.146, 21.977], [10.4, 7.511, 19.816], [9.118, 5.9, 21.485], [9.156, 7.651, 23.438], [3.871, 5.895, 21.485], [2.612, 9.402, 23.066], [3.868, 2.402, 21.49], [5.276, 4.143, 21.976], [7.516, 5.832, 16.64], [6.392, 5.893, 21.686], [2.719, 4.007, 16.67], [5.121, 7.647, 19.963], [0.089, 6.221, 14.94], [2.738, 5.453, 15.096], [5.014, 1.679, 15.47], [8.587, 3.895, 17.638], [0.746, 3.176, 13.054], [3.892, 8.066, 13.967], [2.336, 2.72, 18.267], [3.584, 3.972, 13.69], [6.727, 2.556, 18.587], [4.764, 6.158, 9.024], [6.567, 4.457, 17.912], [10.154, 1.496, 14.552], [10.19, 6.12, 17.602], [7.965, 7.56, 19.021], [6.406, 8.289, 15.359], [1.765, 6.956, 14.623], [3.396, 2.77, 15.21], [5.885, 2.988, 14.229], [7.283, 4.988, 19.501], [5.514, 8.842, 13.861], [2.37, 10.043, 15.117]]}, "structure_after_r2SCAN": {"cell_angstrom": [10.5, 10.5, 29.0], "elements": "O O O O Si O Si O O O O O Si O O Si Si Si O Si Si O O O Si O Si O O Si O O O Si O O O O O Si Si O O Si O O O O O Si Si O O O O O O Si Si O Si O O O Si Si O O Si O O Si O Hf Hf O O O O O O O O O O O O Hf O O Hf Hf O O O Hf Hf O O Hf O Hf Hf O Hf Hf Hf Hf O O Hf O Hf O O O O O O O O O O Hf O O O O Hf Hf Hf Hf O O O O Hf O Hf O O Hf O O O Nb O Li O O Li O Li Nb O O O O Nb O O O Nb Li", "tags": "01001111001000010100011011110001001000001110110010001011111100011010110121211222221112211222122211121112112111222212111121112122211212222221211111111111111111111111", "positions_angstrom": [[7.958, 3.794, 7.858], [6.316, 8.57, 10.15], [5.118, 6.359, 5.558], [9.864, 5.05, 6.307], [2.896, 9.743, 9.774], [0.799, 2.833, 9.968], [3.065, 4.625, 11.083], [6.608, 10.269, 12.649], [9.252, 0.925, 8.009], [0.346, 1.408, 5.876], [2.85, 6.173, 10.486], [6.62, 9.999, 7.872], [1.799, 3.466, 8.82], [5.679, 4.941, 7.646], [5.818, 0.955, 5.698], [1.929, 7.397, 11.142], [1.825, 1.175, 6.554], [6.892, 7.354, 11.054], [1.164, 7.209, 6.764], [4.845, 2.131, 6.249], [5.746, 4.946, 6.014], [6.312, 3.576, 9.916], [8.025, 2.087, 12.576], [1.703, 10.051, 6.559], [0.988, 1.342, 10.624], [6.48, 7.58, 12.558], [7.59, 3.392, 13.445], [7.196, 4.501, 12.27], [5.318, 7.782, 7.887], [0.31, 5.913, 7.338], [3.46, 8.271, 6.213], [4.574, 4.443, 11.726], [8.858, 8.914, 9.038], [5.643, 9.071, 8.82], [6.076, 6.06, 10.42], [2.117, 8.838, 8.638], [7.311, 4.863, 5.549], [4.976, 3.59, 5.497], [1.847, 2.175, 7.842], [2.095, 8.552, 7.039], [9.561, 7.553, 9.649], [1.207, 9.752, 13.767], [7.995, 0.511, 10.466], [9.296, 1.217, 6.379], [1.718, 7.017, 12.648], [3.16, 3.858, 9.597], [4.357, 10.012, 9.138], [9.771, 6.56, 8.364], [8.448, 7.045, 10.711], [6.4, 3.652, 8.33], [5.002, 7.804, 6.287], [8.697, 2.614, 5.803], [0.495, 7.601, 10.392], [8.28, 0.032, 5.83], [10.528, 0.188, 10.037], [9.268, 10.31, 12.721], [2.124, 4.112, 12.215], [9.072, 0.016, 9.365], [7.922, 0.526, 12.141], [2.855, 8.732, 11.017], [6.719, 10.214, 6.234], [3.318, 1.574, 5.976], [5.481, 2.404, 7.759], [0.759, 1.458, 12.212], [0.172, 0.346, 13.366], [8.514, 4.124, 6.361], [2.436, 0.722, 10.206], [6.064, 8.851, 5.61], [6.079, 4.594, 11.156], [8.804, 4.034, 14.3], [1.253, 4.799, 8.071], [0.545, 1.962, 15.879], [6.827, 2.449, 21.497], [9.497, 9.372, 19.022], [8.291, 2.446, 22.889], [7.087, 1.245, 15.866], [2.232, 8.101, 16.054], [1.573, 5.949, 21.5], [1.574, 9.453, 21.496], [1.576, 2.452, 21.506], [9.549, 9.462, 21.299], [4.338, 7.703, 23.255], [8.362, 9.487, 17.262], [10.456, 4.107, 19.648], [0.916, 3.576, 15.799], [7.144, 4.194, 23.319], [4.301, 9.463, 21.3], [1.613, 0.827, 18.174], [1.829, 1.003, 16.138], [4.336, 4.201, 23.266], [5.714, 7.697, 21.79], [8.296, 5.946, 22.888], [8.389, 0.591, 19.196], [1.899, 7.702, 23.308], [9.552, 2.45, 21.307], [5.708, 0.699, 21.789], [9.708, 5.017, 15.846], [4.774, 0.118, 14.524], [4.933, 1.215, 17.192], [0.458, 0.702, 21.791], [5.689, 0.655, 19.627], [7.167, 7.786, 17.168], [4.526, 9.415, 19.248], [7.149, 7.697, 23.315], [4.396, 6.13, 19.156], [6.955, 0.505, 17.709], [8.296, 9.451, 22.885], [4.592, 2.341, 18.926], [10.787, 0.934, 19.666], [3.223, 0.457, 19.186], [3.046, 5.949, 22.885], [6.823, 9.448, 21.5], [3.044, 2.45, 22.894], [9.584, 4.201, 23.262], [0.757, 9.433, 17.958], [1.892, 0.699, 23.318], [5.803, 9.242, 17.685], [2.883, 5.692, 17.822], [5.091, 3.772, 17.086], [5.835, 6.22, 17.734], [9.583, 0.698, 23.264], [3.155, 7.928, 18.996], [5.168, 4.24, 19.589], [9.534, 5.898, 19.212], [7.141, 0.699, 23.314], [10.297, 1.769, 17.336], [4.334, 0.702, 23.262], [1.895, 4.203, 23.32], [0.461, 7.702, 21.787], [9.278, 2.477, 19.054], [1.578, 7.483, 17.86], [0.46, 4.198, 21.794], [10.816, 7.561, 19.64], [9.551, 5.952, 21.303], [9.588, 7.703, 23.256], [4.303, 5.947, 21.303], [3.045, 9.454, 22.884], [4.301, 2.454, 21.308], [5.708, 4.195, 21.794], [7.923, 5.92, 16.463], [6.825, 5.945, 21.503], [3.085, 4.042, 16.543], [5.542, 7.697, 19.776], [0.453, 6.291, 14.861], [3.083, 5.47, 14.946], [5.3, 1.712, 15.341], [8.896, 3.873, 17.393], [0.699, 3.277, 13.019], [3.995, 8.085, 13.91], [2.738, 2.759, 18.117], [3.653, 4.037, 13.604], [7.039, 2.582, 18.397], [4.691, 6.186, 9.062], [6.94, 4.486, 17.737], [10.312, 1.492, 14.522], [10.588, 6.119, 17.468], [8.364, 7.618, 18.873], [6.596, 8.336, 15.24], [2.151, 7.008, 14.51], [3.698, 2.798, 15.066], [6.198, 3.094, 14.208], [7.704, 4.978, 19.325], [5.642, 8.892, 13.812], [2.556, 10.06, 14.993]]}, "run_times": ["melt and quench of 2 cells with the learned potential PET-MAD, 64 runs (164 atoms): 2,127 to 5,883 s each on 4 vCPUs (AMD EPYC, Intel Xeon).", "r²SCAN relaxation, 125 runs (164 atoms): 100 to 627 s each on 16 vCPUs (AMD EPYC, Intel Xeon).", "HSE06 single point, 4 runs (164 atoms): 667 to 823 s each on 16 vCPUs (AMD EPYC, Intel Xeon)."]}